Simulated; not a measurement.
{"formula": "ErVO4", "space_group": "I4_1/a", "property": "electronic permittivity and Born charges", "method": {"name": "HSE06 perturbation theory, with the ions held, on the structure from r²SCAN", "program": "our DFT code", "known_error": "In our tests of HSE06 on 19 crystals without moments, the electronic permittivity was typically 2% from the measured one, and at worst 35% too low, but no tested crystal had 4f in the core."}, "notes": ["The indices and the reflectance, at normal incidence, hold well below the gap and above the vibrations, and the polarisability is by Clausius and Mossotti's relation. A single permittivity is a mean over directions, and the single index and the reflectance follow from the mean electronic permittivity. The principal indices are listed lowest first, and the birefringence is their spread.", "Tensors have x along a and y in the plane of a and b, and a Born tensor is that of the atom at its site's listed position, with a row for each direction of the field.", "The structure's stability wasn't tested in HSE06.", "The remaining notes are on the crystal's structure and ground state.", "The measured crystal that matches it was made under high pressure, and may be only metastable at normal pressure.", "A real form can lie above another if it is made at high pressure or temperature. DFT can also misrank two forms, as r²SCAN puts rutile above anatase, and hcp Co above bcc.", "Er is calculated as trivalent, with its 4f electrons held in the core, so their moment and levels are left out. Its PAW file is pslibrary's, regenerated with an added f projector that was set by agreement with VASP.", "The gap in r²SCAN is usually too narrow, but the 4f levels that are left out, above all Pr's and Tb's, can really lie inside a wide gap, and make the real one narrower still."], "values": {"electronic_permittivity": 4.35, "refractive_index": 2.09, "principal_refractive_indices": [2.025, 2.115, 2.115], "birefringence": 0.09, "reflectance_below_the_gap": 0.124, "electronic_polarisability_Å3_per_formula_unit": 8.67, "electronic_permittivity_tensor": [[4.47, 0, 0], [0, 4.47, 0], [0, 0, 4.1]], "born_charges_e": [{"site": "Er", "mean": 4.47, "tensor": [[4.6, 0.19, 0], [-0.19, 4.6, 0], [0, 0, 4.19]]}, {"site": "V", "mean": 4.58, "tensor": [[4.78, -0.3, 0], [0.3, 4.78, 0], [0, 0, 4.2]]}, {"site": "O", "mean": -2.26, "tensor": [[-1.9, -0.96, 0.43], [-1.02, -2.79, 0.91], [0.33, 0.96, -2.1]]}]}, "structure": {"origin_choice": 2, "cell": {"a": 4.989, "c": 11.062}, "sites": [["Er", "4a", 0, 0.25, 0.125], ["V", "4b", 0, 0.25, 0.625], ["O", "16f", 0.1478, 0.0052, 0.294]], "relaxed_in": "r²SCAN", "starting_structure": "a measured one from the Crystallography Open Database"}, "ground_state": {"method": "r²SCAN", "program": "our DFT code", "energy_above_hull_meV_per_atom": 22, "magnetic_order_without_4f_moments": "none"}, "notes_on_the_results": {"notes": ["The remaining notes are on the crystal's structure and ground state.", "The crystal lies 22 meV per atom above another structure of this formula, a measured one (COD 1527109) in space group I4_1/amd."]}, "run_times": {"this_property": ["Our DFT code, HSE06 single point (12 atoms, 16 k-points): 15 s on 16 vCPUs (Intel Xeon).", "Our DFT code, HSE06 DFPT permittivity and Born charges with their ground state (12 atoms, 16 k-points): 68 s on 16 vCPUs (Intel Xeon).", "Together these used 22 vCPU-minutes."]}}